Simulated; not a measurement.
{"formula": "Ba2SnS4", "space_group": "Pna2_1", "property": "band gap under pressure", "method": {"name": "r²SCAN+rVV10, from cells of slightly less and more volume with the shape and atoms relaxed, at 0 K", "program": "dft", "known_error": "In our tests of r²SCAN on nine mostly stiff crystals without moments, the gap's dE/d ln V was on average 1.0 eV from the measured one and its dE/dP 7 meV per GPa, though a soft crystal's error per GPa can be many times that."}, "notes": ["The slopes leave out spin–orbit coupling, which can change them.", "The remaining notes are on the crystal's structure and ground state.", "A real form can lie above another if it is made at high pressure or temperature. DFT can also misrank two forms, as r²SCAN puts rutile above anatase, and hcp Co above bcc.", "The gap in r²SCAN+rVV10 is typically 20 to 30% too narrow, by our tests."], "caution": "The crystal's structure or ground state is in some doubt; see the notes after the results.", "values": {"gap_slope_with_pressure_meV_per_GPa": 33.4, "gap_slope_with_log_volume_eV": -1.19, "least_direct_gap_slope_with_log_volume_eV": -1.19, "hydrostatic_bulk_modulus_GPa": 35.7}, "structure": {"cell": {"a": 17.811, "b": 7.398, "c": 12.62}, "sites": [["Ba", "4a", 0.0567, 0.2283, 0], ["Ba", "4a", 0.1264, 0.1959, 0.385], ["Ba", "4a", 0.1257, 0.7186, 0.7639], ["Ba", "4a", 0.1885, 0.6987, 0.1512], ["Sn", "4a", 0.0237, 0.2737, 0.6545], ["Sn", "4a", 0.2321, 0.7139, 0.4932], ["S", "4a", 0.0048, 0.0388, 0.7776], ["S", "4a", 0.0378, 0.4603, 0.2226], ["S", "4a", 0.0439, 0.7907, 0.9948], ["S", "4a", 0.1125, 0.8398, 0.5276], ["S", "4a", 0.149, 0.3557, 0.6169], ["S", "4a", 0.1985, 0.1392, 0.1515], ["S", "4a", 0.2022, 0.4828, 0.9366], ["S", "4a", 0.2482, 0.9974, 0.8571]], "relaxed_in": "r²SCAN+rVV10", "starting_structure": "a measured one from the Crystallography Open Database"}, "ground_state": {"method": "r²SCAN+rVV10", "program": "dft", "energy_above_hull_meV_per_atom": 14, "band_gap_eV": 2.89, "band_gap_with_spin_orbit_eV": 2.88, "magnetic_order": "none"}, "notes_on_the_results": {"notes": ["With 2% less and more volume (steps of 0.02 in ln V), and the shape and atoms relaxed, the pressure changes by +0.74 and −0.69 GPa, which is a bulk modulus of 35.7 GPa. Each 1% of volume changes a by 0.28%, b by 0.47% and c by 0.25%.", "The r²SCAN+rVV10 gap changes by +23 meV when squeezed and by −25 meV when stretched, so dE/d ln V is −1.19 eV and dE/dP is 33.4 meV per GPa.", "The gap stays direct, so the least direct gap has nearly the same slope.", "The remaining notes are on the crystal's structure and ground state.", "The crystal lies 14 meV per atom above another structure of this formula, one from the Materials Project in space group P2_1/c."]}, "run_times": {"this_property": ["r²SCAN+rVV10 relaxation in a fixed cell, 8 runs (56 atoms, 45 k-points): from 77 s (3 steps) to 3.8 min (5 steps) on 16 vCPUs, summing to 18 min.", "r²SCAN+rVV10 single point with band energies, 3 runs (56 atoms, 8 k-points, bands at 21 k-points): 42 to 93 s each on 16 vCPUs, summing to 3.0 min.", "Together these used 5.5 vCPU-hours."]}}